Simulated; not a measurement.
{"material": "anatase TiO₂, as a (001) film at +1% biaxial strain", "wanted": "its permittivity, soft modes and gap, as a capacitor's dielectric", "series": ["anatase TiO₂, as a (001) film under biaxial strain: the strain changes", "anatase TiO₂, as a (hkl) film at +1% biaxial strain: the film's plane changes"], "method": "Plane-wave PAW DFT in VASP 6.6.1 (a patched build, r10), at 0 K and without spin, in a neutral periodic cell, Ti₈O₁₆. It has a cutoff of 600 eV, mostly the GW potentials, a correction for Pulay stress, and 8 k-points, moved a quarter of a step off Γ. The learned potential PET-MAD searched for distortions from 33 shaken starts, and PBEsol relaxed its lowest minimum. Each functional relaxed the atoms and the lattice itself, and went on downhill wherever a vibration at Γ was unstable, alone or with a strain, whose stiffness was taken from the learned potential. So only distortions with this cell's period were tried. The film is a bulk cell with no surfaces, which can stretch and shear out of its plane. Its strain is counted from the stress-free cell's lattice in the same functional, made tetragonal at its own volume, and is positive in tension. Force constants are by central differences: along all 69 directions in PBEsol, and along the soft and polar ones (15 in r²SCAN+rVV10 and 17 in the LDA) in the others, with PBEsol's between the rest. Optical permittivities and Born charges are by perturbation theory, which VASP doesn't have for meta-GGAs. So each permittivity that is labelled r²SCAN+rVV10 has that functional's structure and forces, but PBEsol's optical part and Born charges on that structure. For fields of 1 MV/cm, the atoms are relaxed at fixed strain under the field's forces on their zero-field Born charges, with the symmetry that the field leaves. Gaps are on a finer mesh through Γ. A hybrid's is for the r²SCAN+rVV10 structure, as PBEsol's gap there plus the hybrid's change from it on a coarse mesh. The dielectric-dependent hybrid is PBE0 with its share of exact exchange set to 1 over PBEsol's mean optical permittivity there.", "definitions": "Permittivities are relative and at fixed strain, for one domain with classical ions at 0 K, and have no part from moving walls, hopping defects or carriers. a, b and c are the conventional axes of the ideal anatase structure, as this cell deforms them. Where it shears them, values along a, b and c are along the three perpendicular directions that lie nearest to them. A mean is a third of the trace. A numerical range is for every force constant being 0.1 eV/Å² stiffer or softer, and a permittivity is given as over a value where a direction that carries a dipole is too flat to resolve. The permittivity between two fields is the change in electric displacement over the change in field, each applied to the relaxed cell. An axis's soft mode is the lowest transverse vibration that gives at least a tenth of the ions' permittivity along it, or else the one that gives most. Where several give about a tenth, a slight change in the forces can change which that is. Even with no strain, a film's plane can split equal vibrations, and so their share. A negative frequency is an imaginary one. A polar distortion is one that allows a polarisation which the ions on their ideal sites wouldn't, and may be only a dopant's off-centring. Shifts are from the nearest ideal sites, less the anions' mean shift. Their polarisation has no part from the electrons, and includes that of the atoms that move around a dopant or vacancy, which isn't ferroelectricity. Space groups hold within 0.012 Å, and coordinations are Hoppe's effective ones. A cell's framework is the bonds of the cations on Ti's sites, up to 1.3 times each one's mean length. The cell counts as its phase while it keeps most of the ideal framework's bonds, gains few others, and keeps roughly its shape, so it may be tilted, distorted, or rebuilt around a dopant.", "known_errors": ["Against measurements, where the first method is judged by marks that were set beforehand. In these checks alone, a cell with any polar distortion counts as having a 1/ε of 0, since none of the measured crystals is ferroelectric.", "1/ε of rutile, anatase, SnO₂ and GeO₂ at room temperature, in r²SCAN+rVV10, PBEsol and the LDA: 7 values are off by a mean 27%, 31% and 21%, or with signs −23%, −31% and −19% (mark 20%). That misses.", "1/ε of rutile, titanates and BaZrO₃ under 50 K, in r²SCAN+rVV10, PBEsol and the LDA: 6 values are off by a mean 32%, 49% and 31%, or with signs −27%, −49% and −2.7% (mark 20%). That misses.", "1/ε between undoped oxides or their axes, in r²SCAN+rVV10, PBEsol and the LDA: 20 changes are off by 23%, 24% and 26% of their mean size (mark 50%); the sign is right in 20, 20 and 20 of 20 (mark 80%). That passes. Scored again afterwards, with each polar cell's own permittivity: 20 changes are off by 24%, 26% and 26% of their mean size; the sign is right in 20, 19 and 20 of 20.", "Anatase's soft mode under strain, with no measurement on strained rutile, in r²SCAN+rVV10, PBEsol and the LDA: 3 changes are off by 113%, 121% and 62% of their mean size (mark 50%); the sign is right in 3, 3 and 3 of 3 (mark 100%). That misses.", "SrTiO₃'s permittivity between ±1 MV/cm at room temperature, from a fit that is probably extrapolated, and which of two directions in rutile a field lowers more, in r²SCAN+rVV10, PBEsol and the LDA: 1 value is off by 39%, 54% and 17%, or with signs 39%, 54% and 17% (mark 30%); the sign is right in 1, 1 and 1 of 1 (mark 100%). That misses.", "Undoped oxides' soft modes at room temperature, in r²SCAN+rVV10, PBEsol and the LDA: 11 values are off by a mean 17%, 27% and 15%, or with signs −14%, −27% and −9% (mark 15%). That misses.", "Lattice constants from rutile to RuO₂, IrO₂ and SnO₂, in r²SCAN+rVV10, PBEsol and the LDA: 6 changes are off by 10%, 17% and 16% of their mean size (mark 20%); the sign is right in 6, 6 and 6 of 6 (mark 100%). That passes.", "Undoped oxides' lattice constants at room temperature, in r²SCAN+rVV10, PBEsol and the LDA: 12 values are off by a mean 0.2%, 0.3% and 1.2%, or with signs −0.2%, −0.3% and −1.2% (mark 0.5%). That passes.", "Undoped oxides' optical permittivity, which for the first method is PBEsol's on its structure, in r²SCAN+rVV10, PBEsol and the LDA: 7 values are off by a mean 15%, 16% and 15%, or with signs 15%, 16% and 15% (mark 10%). That misses.", "Undoped oxides' gaps, mostly optical ones, in HSE06, the dielectric-dependent hybrid, r²SCAN+rVV10, PBEsol and the LDA: 18 values are off by a mean 8%, 6%, 29%, 42% and 40%, or with signs −2.6%, 3.0%, −29%, −42% and −40% (mark 10%); 11 changes are off by 38%, 20%, 38%, 48% and 43% of their mean size (mark 50%); the sign is right in 10, 11, 10, 9 and 10 of 11 (mark 80%). That passes.", "A ferroelectric cell's permittivity is that of one frozen domain. So a dopant or strain that makes it more polar can lower it here, and yet raise it at room temperature, by bringing the Curie point nearer. No such permittivity has a check against measurements.", "A finer k-mesh moved a soft mode's force constant by up to 0.1 eV/Å² in rutile, anatase and SrTiO₃, which is about 3% of a permittivity of 100, and 30% of one of 1,000. Equivalent axes can differ by as much. Four cases were repeated whole on finer meshes, which moved their gaps by under 1%.", "In the first 63 repeats in Quantum ESPRESSO, with other potentials, PBEsol's 1/ε differed by a median 3%. Soft crystals differed more: KTaO₃'s permittivity was about 330 here and 2,500 there, and BaO's 109 and 75.", "The learned potential slightly favours polar forms. Of the first 135 cells that were searched again from another seed, two ended lower, by 1 and 4 meV per formula unit. "], "static_permittivity_normal_to_the_film": {"r²SCAN+rVV10": 27.3, "PBEsol": 29.1, "LDA": 27.1}, "static_permittivity_along_a_b_c": {"r²SCAN+rVV10": [75.1, 75.1, 27.3], "PBEsol": [84.7, 84.7, 29.1], "LDA": [67.0, 67.0, 27.1]}, "mean_static_permittivity": {"r²SCAN+rVV10": 59.2, "PBEsol": 66.2, "LDA": 53.7}, "optical_permittivity_along_a_b_c": {"PBEsol on the r²SCAN+rVV10 structure": [6.89, 6.89, 6.36], "PBEsol": [6.88, 6.88, 6.35], "LDA": [6.92, 6.92, 6.35]}, "normal to the film": {"static_permittivity's_numerical_range": {"r²SCAN+rVV10": [27.2, 27.5], "PBEsol": [28.9, 29.3], "LDA": [26.9, 27.2]}, "permittivity_between_fields_of_±1_MV_per_cm": {"r²SCAN+rVV10": 27.4, "PBEsol": 29.0, "LDA": 27.1}, "polarisation_gained_in_each_field_uC_per_cm2": {"r²SCAN+rVV10": [2.34, 2.34], "PBEsol": [2.48, 2.48], "LDA": [2.31, 2.31]}, "energy_stored_in_each_field_J_per_cm3": {"r²SCAN+rVV10": [1.17, 1.17], "PBEsol": [1.24, 1.24], "LDA": [1.15, 1.15]}}, "soft_mode_along_a_b_c_per_cm": {"r²SCAN+rVV10": [214, 214, 348], "PBEsol": [200, 200, 334], "LDA": [221, 221, 354]}, "its_share_of_the_ions'_permittivity": {"r²SCAN+rVV10": [0.9, 0.9, 1.0], "PBEsol": [0.9, 0.9, 1.0], "LDA": [0.85, 0.85, 1.0]}, "the_cell's_lowest_and_highest_optical_vibration_per_cm": {"PBEsol": [64, 788]}, "gap_eV": {"r²SCAN+rVV10": 2.44, "PBEsol": 2.05, "LDA": 2.0, "HSE06": 3.59, "dielectric-dependent hybrid": 3.39}, "dielectric-dependent_hybrid's_share_of_exact_exchange": 0.149, "space_group": {"r²SCAN+rVV10": "I4_1/amd", "PBEsol": "I4_1/amd", "LDA": "I4_1/amd"}, "a_b_c_A": {"r²SCAN+rVV10": [3.813, 3.813, 9.394], "PBEsol": [3.807, 3.807, 9.413], "LDA": [3.78, 3.78, 9.319]}, "angles_deg": {"r²SCAN+rVV10": [90.0, 90.0, 90.0], "PBEsol": [90.0, 90.0, 90.0], "LDA": [90.0, 90.0, 90.0]}, "volume_per_formula_unit_A3": {"r²SCAN+rVV10": 34.14, "PBEsol": 34.11, "LDA": 33.29}, "mean_polar_shift_of_Ti_along_a_b_c_A": {"r²SCAN+rVV10": [0.0, 0.0, 0.0], "PBEsol": [0.0, 0.0, 0.0], "LDA": [0.0, 0.0, 0.0]}, "as_a_film": {"normal_along_a_b_c": [0.0, 0.0, 1.0], "mean_stress_in_the_plane_GPa": {"r²SCAN+rVV10": 3.1, "PBEsol": 2.9, "LDA": 3.1}, "energy_over_the_stress-free_cell_meV_per_formula_unit": {"r²SCAN+rVV10": 6.8, "PBEsol": 5.9, "LDA": 6.4}}, "what_explains_them_in_r²SCAN+rVV10": {"by_element": {"Ti": {"mean_bond_A": 1.952, "shortest_bond_A": 1.943, "coordination": 6.0, "largest_shift_A": 0.0, "mean_PBEsol_born_charge_along_a_b_c_e": [6.53, 6.53, 5.81]}, "O": {"largest_shift_A": 0.02, "mean_PBEsol_born_charge_along_a_b_c_e": [-3.27, -3.27, -2.91]}}, "framework's_bonds": {"ideal": 48, "lost": 0, "new": 0}, "valence_edge": {"over_the_mean_potential_at_the_oxygen_cores_eV": 122.31, "elements'_shares": {"O": 0.97}}, "conduction_edge": {"over_the_mean_potential_at_the_oxygen_cores_eV": 124.75, "elements'_shares": {"Ti": 0.98}}}, "changes": {"from": "anatase TiO₂, as a (001) film at 0% biaxial strain", "1000 over the static permittivity normal to the film": {"r²SCAN+rVV10": 0.6, "PBEsol": 0.6, "LDA": 0.4, "methods_agree_on_the_sign": "too close to tell"}, "1000 over the mean static permittivity": {"r²SCAN+rVV10": -4.0, "PBEsol": -4.1, "LDA": -3.8, "methods_agree_on_the_sign": "yes"}, "the permittivity between fields of ±1 MV/cm normal to the film": {"r²SCAN+rVV10": -0.4, "PBEsol": -0.6, "LDA": -0.3, "methods_agree_on_the_sign": "too close to tell"}, "the gap, in eV": {"r²SCAN+rVV10": -0.11, "PBEsol": -0.09, "LDA": -0.11, "HSE06": -0.1, "dielectric-dependent hybrid": -0.11, "methods_agree_on_the_sign": "yes"}}, "r²SCAN+rVV10_structure": {"cell_A": [[3.813, 3.813, 0.0], [3.813, -3.813, 0.0], [0.0, 0.0, -9.394]], "fractional_positions": {"Ti": "0.0000 0.5000 0.5000; 0.5000 0.0000 0.5000; 0.2500 0.2500 0.2500; 0.0000 0.0000 0.0000; 0.2500 0.7500 0.7500; 0.7500 0.2500 0.7500; 0.7500 0.7500 0.2500; 0.5000 0.5000 0.0000", "O": "0.0000 0.5000 0.2902; 0.0000 0.5000 0.7098; 0.0000 0.0000 0.7902; 0.5000 0.0000 0.2902; 0.2500 0.2500 0.0402; 0.2500 0.2500 0.4598; 0.5000 0.0000 0.7098; 0.0000 0.0000 0.2098; 0.2500 0.7500 0.5402; 0.2500 0.7500 0.9598; 0.5000 0.5000 0.7902; 0.7500 0.2500 0.5402; 0.7500 0.7500 0.0402; 0.7500 0.7500 0.4598; 0.7500 0.2500 0.9598; 0.5000 0.5000 0.2098"}}, "run_times": ["a search with the learned potential PET-MAD, 2 runs (24 atoms): 60 to 93 s each on 16 vCPUs (AMD EPYC).", "PBEsol relaxation in VASP, 4 runs (24 atoms): 118 to 194 s each on 16 vCPUs (AMD EPYC, Intel Xeon).", "PBEsol forces on displaced atoms in VASP, 2 runs (24 atoms): 524 to 558 s each on 16 vCPUs (AMD EPYC).", "r²SCAN+rVV10 relaxation in VASP, 2 runs (24 atoms): 546 to 640 s each on 16 vCPUs (AMD EPYC, Intel Xeon).", "PBEsol permittivity and Born charges by perturbation theory in VASP, 3 runs (24 atoms): 567 to 993 s each on 16 vCPUs (AMD EPYC).", "r²SCAN+rVV10 forces on displaced atoms in VASP, 2 runs (24 atoms): 898 to 941 s each on 16 vCPUs (AMD EPYC).", "r²SCAN+rVV10 relaxation under constant forces in VASP (24 atoms): 393 s on 16 vCPUs (AMD EPYC).", "r²SCAN+rVV10 levels on a fine mesh in VASP (24 atoms): 542 s on 16 vCPUs (AMD EPYC).", "PBEsol relaxation under constant forces in VASP (24 atoms): 91 s on 16 vCPUs (Intel Xeon).", "PBEsol levels on a fine mesh in VASP, 3 runs (24 atoms): 258 to 379 s each on 16 vCPUs (AMD EPYC).", "LDA relaxation in VASP, 2 runs (24 atoms): 129 to 190 s each on 16 vCPUs (AMD EPYC, Intel Xeon).", "LDA forces on displaced atoms in VASP, 3 runs (24 atoms): 89 to 302 s each on 16 vCPUs (AMD EPYC, Intel Xeon).", "LDA permittivity and Born charges by perturbation theory in VASP (24 atoms): 935 s on 16 vCPUs (AMD EPYC).", "LDA relaxation under constant forces in VASP (24 atoms): 119 s on 16 vCPUs (AMD EPYC).", "LDA levels on a fine mesh in VASP (24 atoms): 258 s on 16 vCPUs (AMD EPYC).", "HSE06 single point in VASP, 2 runs (24 atoms): 485 to 594 s each on 32 vCPUs (AMD EPYC).", "dielectric-dependent hybrid single point in VASP (24 atoms): 598 s on 32 vCPUs (AMD EPYC)."]}